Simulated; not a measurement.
{"material": "amorphous Sb₂Te₃", "nominal_atomic_percent": {"Sb": 40.0, "Te": 60.0}, "how_its_cells_were_made": "A learned potential (a NEP) cooled 6 melts of about 100 atoms (starting temperature 1200 K) at 2.1 to 6.3 K/ps, under 0.3 GPa, and another, PET-MAD, annealed them. VASP, in r²SCAN+rVV10 without spin, then relaxed each glass's atoms and volume at 0 K. The melts were cooled under a load, which was chosen to bring six trial glasses near their measured densities. So fast a quench leaves more disorder than a real glass has, and the composition may really crystallise or unmix.", "remarks": ["Some of these results are doubtful; see the notes after them."], "cell": "Number 5 of 5. One cell's values scatter about the glass's.", "atoms_in_the_cell": {"Sb": 40, "Te": 60}, "structure": {"method": "A learned potential's quench, last relaxed in r²SCAN+rVV10 by our DFT code.", "cubic_cell_side_angstrom": 15.192, "positions_angstrom": {"Sb": [[10.56, 12.45, 13.55], [2.18, 4.29, 7.84], [1.19, 12.63, 0.77], [3.1, 4.11, 12.0], [13.3, 0.86, 14.76], [9.08, 5.2, 11.49], [13.78, 6.95, 6.74], [7.0, 2.51, 2.74], [11.05, 5.64, 3.78], [7.12, 1.62, 10.09], [9.93, 0.14, 0.64], [4.78, 1.05, 6.78], [7.07, 3.04, 13.53], [7.42, 7.41, 6.38], [8.54, 13.13, 2.09], [6.51, 11.97, 10.61], [11.01, 4.62, 0.42], [7.27, 7.69, 14.09], [0.76, 11.08, 12.2], [11.93, 1.32, 9.71], [9.0, 13.31, 9.67], [0.69, 0.46, 10.63], [14.34, 13.95, 6.98], [14.86, 5.8, 14.23], [15.06, 1.64, 4.04], [2.89, 11.48, 8.41], [1.0, 1.54, 14.62], [10.98, 8.98, 0.85], [4.31, 10.82, 14.44], [10.23, 4.8, 7.77], [6.36, 12.17, 6.04], [3.23, 8.01, 5.88], [3.32, 2.86, 3.92], [12.89, 13.18, 1.92], [10.8, 12.94, 5.82], [1.85, 7.13, 2.32], [1.39, 7.64, 10.18], [4.58, 15.18, 11.92], [13.42, 10.24, 9.06], [8.86, 9.3, 4.59]], "Te": [[11.19, 6.94, 13.94], [2.26, 6.59, 13.4], [0.67, 9.24, 7.78], [3.76, 6.44, 8.72], [0.4, 3.08, 12.13], [8.87, 7.55, 2.27], [7.06, 0.59, 0.58], [5.99, 5.55, 12.55], [12.66, 4.36, 5.98], [8.57, 5.02, 5.09], [7.55, 4.32, 9.23], [12.92, 11.41, 14.65], [11.63, 4.59, 10.31], [5.47, 9.85, 7.61], [4.8, 13.7, 9.16], [14.38, 7.41, 1.35], [15.02, 5.34, 9.19], [11.83, 2.93, 13.47], [2.06, 0.04, 6.46], [14.98, 11.58, 2.99], [8.08, 4.57, 0.52], [14.18, 8.89, 11.67], [8.87, 10.51, 14.87], [12.11, 8.12, 4.46], [1.58, 9.96, 14.85], [8.91, 11.24, 7.22], [2.55, 9.58, 3.47], [10.64, 1.86, 2.73], [11.9, 13.8, 8.53], [9.27, 0.46, 11.51], [10.44, 1.99, 7.12], [2.84, 12.7, 5.61], [14.42, 1.66, 8.26], [4.29, 2.28, 13.99], [5.43, 6.83, 4.52], [3.19, 10.05, 11.14], [6.59, 8.76, 11.54], [11.67, 8.01, 8.37], [13.2, 11.28, 6.14], [13.43, 14.83, 12.07], [10.49, 11.23, 11.06], [6.45, 13.31, 13.12], [10.79, 11.55, 3.06], [7.96, 0.66, 7.54], [4.83, 4.14, 1.91], [2.24, 14.05, 12.9], [1.53, 0.32, 2.21], [4.97, 3.8, 6.1], [3.36, 2.19, 9.49], [5.07, 0.57, 3.89], [3.95, 12.69, 1.37], [6.51, 10.64, 3.66], [12.93, 15.06, 4.62], [0.39, 12.72, 9.52], [0.79, 3.97, 0.93], [5.27, 8.55, 0.68], [1.39, 5.89, 4.86], [9.05, 7.91, 10.54], [8.29, 14.52, 4.49], [13.29, 2.92, 2.07]]}}, "density": {"method": "The volume that VASP's r²SCAN+rVV10 gave after the learned potential's quench.", "known_error": "It was about 4% under the measured density in 32 chalcogenide glasses and films.", "g_per_cm3": 5.93}, "thermal_conductivity": {"method": "Calculated by the harmonic theory of Allen and Feldman, in r²SCAN+rVV10 without spin, by our plane-wave PAW DFT code. That relaxed the cell's atoms again at its volume, to 0.003 eV/Å, and found its force constants by perturbation theory, at 300 eV and Γ. They were interpolated to 4×4×4 wavevectors. The long-ranged forces of the Born charges are left out in this cell, where the filled and empty levels at that k-point, which may be a defect's, lie within 0.5 eV, and the levels there are smeared by 0.05 eV. A mode's diffusivity sums its couplings to the others by the heat flux, and we gave that sum's delta function a Gaussian's standard deviation of 0.27 meV, which is four spacings of the lower half of the modes. The modes have Bose–Einstein statistics, and the structure is frozen at every temperature. Anharmonicity, the long free paths of sound waves, any electrons' heat and a film's interfaces are left out.", "known_error": "It usually reads low, and it failed its check on changes. For about 35 chalcogenide glasses and films at room temperature, it gave a median of about 0.75 of the measured value, and 0.6 to 1.15 for eight in ten. Most bulk selenides read about 0.7, as did Ge₂Sb₂Te₅, the best-measured film, while one laboratory's films and two Te-rich glasses mostly read high. It followed the changes among bulk Ge–Ga–Se glasses, but among like tellurides it did worse than assuming none. Other temperatures are unchecked, and many such glasses soften or crystallise below 600 K.", "at_300_k_w_per_m_k": 0.172, "along_x_y_and_z_at_300_k_w_per_m_k": [0.179, 0.172, 0.164], "by_temperature_w_per_m_k": {"100 K": 0.16, "150 K": 0.167, "200 K": 0.17, "250 K": 0.171, "300 K": 0.172, "400 K": 0.172, "500 K": 0.173, "600 K": 0.173}}, "notes_on_the_results": {"remarks": ["5 of the 6 melts showed Bragg peaks at first, and ended amorphous only when cooled again, faster.", "1 of the 6 melts ended with crystallites or stacked layers, and is left out."]}, "run_times": ["r²SCAN+rVV10 relaxation, perturbation theory and Allen–Feldman sums in our DFT code (100 atoms): 2,926 s on 16 vCPUs (AMD EPYC)."]}